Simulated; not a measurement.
{"material": "amorphous Ge₂₅As₁₅Te₆₀", "nominal_atomic_percent": {"As": 15.0, "Ge": 25.0, "Te": 60.0}, "how_its_cells_were_made": "A learned potential (a NEP) cooled 6 melts of about 100 atoms (starting temperature 1200 K) at 0.7 K/ps, under 0.3 GPa, and another, PET-MAD, annealed them. VASP, in r²SCAN+rVV10 without spin, then relaxed each glass's atoms and volume at 0 K. The melts were cooled under a load, which was chosen to bring six trial glasses near their measured densities. So fast a quench leaves more disorder than a real glass has, and the composition may really crystallise or unmix.", "cells": 6, "density": {"method": "The volume that VASP's r²SCAN+rVV10 gave after the learned potential's quench.", "known_error": "It was about 4% under the measured density in 32 chalcogenide glasses and films.", "g_per_cm3": 5.33}, "thermal_conductivity": {"method": "Calculated by the harmonic theory of Allen and Feldman, in r²SCAN+rVV10 without spin, by our plane-wave PAW DFT code. That relaxed each cell's atoms again at its volume, to 0.003 eV/Å, and found its force constants by perturbation theory, at 300 eV and Γ. They were interpolated to 4×4×4 wavevectors, with the long-ranged forces of the Born charges. Those forces are left out in cells 2, 3, 4, 5 and 6, and the levels there are smeared by 0.05 eV. A mode's diffusivity sums its couplings to the others by the heat flux, and we gave that sum's delta function a Gaussian's standard deviation of 0.29 to 0.31 meV, which is four spacings of the lower half of the modes. The modes have Bose–Einstein statistics, and the structure is frozen at every temperature. Anharmonicity, the long free paths of sound waves, any electrons' heat and a film's interfaces are left out.", "known_error": "It usually reads low, and it failed its check on changes. For about 35 chalcogenide glasses and films at room temperature, it gave a median of about 0.75 of the measured value, and 0.6 to 1.15 for eight in ten. Most bulk selenides read about 0.7, as did Ge₂Sb₂Te₅, the best-measured film, while one laboratory's films and two Te-rich glasses mostly read high. It followed the changes among bulk Ge–Ga–Se glasses, but among like tellurides it did worse than assuming none. Other temperatures are unchecked, and many such glasses soften or crystallise below 600 K.", "numerical_tests": "In tests on about ten chalcogenide cells, another k-point moved the value at 300 K by up to 4%, and the recommended 500 eV by about 1% at most. Leaving out the Born charges' forces lowered it by 2 to 6%. VASP's force constants, with our own sum, gave 7% more in one cell. Twice the atoms moved GeSe₂'s by −1 ± 3%.", "at_300_k_w_per_m_k": 0.131, "its_standard_error_over_the_cells": 0.004, "by_cell_at_300_k_w_per_m_k": {"1": 0.133, "2": 0.122, "3": 0.134, "4": 0.126, "5": 0.124, "6": 0.147}, "thermal_diffusivity_at_300_k_mm2_per_s": 0.108, "by_temperature_w_per_m_k": {"100 K": 0.123, "150 K": 0.128, "200 K": 0.129, "250 K": 0.13, "300 K": 0.131, "400 K": 0.131, "500 K": 0.131, "600 K": 0.132}, "notes_on_the_results": {"cautions": ["Cell 5: Its response to a field was very uneven, or off by over 10% by the program's estimate, so it was run again without the field."]}}, "minimum_thermal_conductivity": {"method": "Cahill and Pohl's formula, for comparison, with the speeds of sound from Voigt's averages of VASP's r²SCAN+rVV10 elastic constants. For those a learned potential proposed how the ions follow a strain.", "known_error": "It reads high. For about 35 chalcogenides, the value at 300 K was a median 1.3 times the measured one, and 1.1 to 2.1 for eight in ten. Such cells' Young's moduli average about 14% under the measured ones, so the speeds are probably a little low.", "longitudinal_and_transverse_speeds_km_per_s": [2.28, 1.23], "at_300_k_w_per_m_k": 0.25, "at_high_temperature_w_per_m_k": 0.26}, "thermodynamics": {"method": "Our harmonic sums over the same r²SCAN+rVV10 modes of our DFT code, at constant volume.", "known_error": "They weren't checked against measurements. They leave out anharmonicity, expansion, the glass transition and the configurational entropy.", "heat_capacity_j_per_g_k": {"100 K": 0.183, "150 K": 0.208, "200 K": 0.219, "250 K": 0.224, "300 K": 0.228, "400 K": 0.231, "500 K": 0.233, "600 K": 0.233}, "vibrational_entropy_at_300_k_j_per_k_and_mole_of_atoms": 46.2, "zero_point_energy_mev_per_atom": 21.2}, "vibrations": {"method": "Our sums over the same harmonic r²SCAN+rVV10 modes and Allen–Feldman diffusivities of our DFT code, with the cells pooled. A participation ratio is 1 where all atoms share a mode's energy equally.", "known_error": "They weren't checked against measurements. In four cells of various glasses, VASP's wavenumbers agreed within about 5 cm⁻¹ (root mean square). So small a cell describes the lowest band poorly, and overstates a localised mode's participation ratio.", "columns": ["per cent of the modes", "their mean diffusivity in mm²/s", "per cent of the conductivity at 300 K", "their mean participation ratio at Γ", "per cent of the infrared intensity at Γ, by the Born charges of cell 1"], "by_wavenumber_per_cm": {"0 to 20": [3.0, 0.479, 13.8, 0.35, 0.7], "20 to 40": [11.2, 0.264, 28.2, 0.42, 3.3], "40 to 60": [14.9, 0.178, 25.3, 0.44, 4.9], "60 to 80": [14.7, 0.128, 17.9, 0.44, 6.5], "80 to 100": [10.2, 0.079, 7.6, 0.35, 4.2], "100 to 120": [4.4, 0.031, 1.3, 0.16, 5.6], "120 to 140": [5.7, 0.022, 1.1, 0.13, 8.5], "140 to 160": [5.3, 0.016, 0.8, 0.1, 7.7], "160 to 180": [6.0, 0.016, 0.9, 0.1, 9.6], "180 to 200": [7.5, 0.016, 1.1, 0.11, 16.3], "200 to 220": [7.5, 0.018, 1.2, 0.12, 18.3], "220 to 240": [6.1, 0.014, 0.7, 0.08, 11.0], "240 to 260": [2.7, 0.005, 0.1, 0.05, 2.7], "260 to 280": [0.9, 0.002, 0.0, 0.04, 0.8]}}, "run_times": ["r²SCAN+rVV10 relaxation, perturbation theory with a field and Allen–Feldman sums in our DFT code, 2 runs (96 atoms): 1,106 to 1,244 s each on 16 vCPUs (AMD EPYC).", "r²SCAN+rVV10 relaxation, perturbation theory and Allen–Feldman sums in our DFT code, 5 runs (96 to 104 atoms): 964 to 3,382 s each on 16 vCPUs (AMD EPYC)."]}